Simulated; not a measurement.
{"formula": "C16H14CoN2O5", "space_group": "P-1", "property": "magnetic ground state among collinear orders", "method": {"name": "r²SCAN+rVV10", "program": "dft", "known_error": "On insulators without a U in our tests, it told rightly whether a magnet has a net moment or is an antiferromagnet in 124 of 135, missed measured ordered moments by 0.4 μB on average, and gave an order to 9 of 22 that really have none. Its competing phases and elements may have used any of our builds. Put on one zero, their energies agreed within 0.13 meV per atom in nine of ten, but about one magnetic run in fifty ended in another state."}, "notes": ["The moments are spins alone, and a site's is that within a sphere whose radius is about 0.4 of its atom's shortest bond.", "A label such as N1 counts that element's sites, in the structure's order.", "Without a U, the gap in r²SCAN+rVV10 of a compound with moments on an open d shell can be several times too narrow."], "caution": "Some of these results are doubtful; see the notes after them.", "values": {"magnetic_order": "antiferromagnetic", "kind_of_order_is_decided_in_this_method": false, "net_moment_μB_per_formula_unit": 0.0, "site_moments_μB": {"N1": [0.03, -0.03], "N2": [0.03, -0.03], "Co": [2.57, -2.57], "O1": [0.03, -0.03], "O2": [0.04, -0.04], "O4": [0.04, -0.04]}, "list_of_orders": [{"order": "spins opposed in all of the Co–Co pairs at 5.31 Å, all at 7.39 Å, none at 7.56 Å and all at 8.14 Å", "energy_meV_per_magnetic_atom": -0.5}, {"order": "spins opposed in all of the Co–Co pairs at 5.31 Å, all at 7.39 Å, none at 7.56 Å and none at 8.14 Å", "energy_meV_per_magnetic_atom": -0.5}, {"order": "spins opposed in all of the Co–Co pairs at 5.31 Å, none at 7.39 Å, none at 7.56 Å and none at 8.14 Å", "energy_meV_per_magnetic_atom": -0.4}, {"order": "spins opposed in all of the Co–Co pairs at 5.31 Å, all at 7.39 Å, all at 7.56 Å and all at 8.14 Å", "energy_meV_per_magnetic_atom": -0.4}, {"order": "the ground state's order (spins opposed in all of the Co–Co pairs at 5.31 Å, none at 7.39 Å, all at 7.56 Å and all at 8.14 Å)", "energy_meV_per_magnetic_atom": -0.4}, {"order": "parallel spins", "energy_meV_per_magnetic_atom": 0}]}, "structure": {"cell": {"a": 7.391, "b": 10.174, "c": 10.158, "alpha": 97.11, "beta": 106.31, "gamma": 100.75}, "sites": [["N", "2i", 0.0169, 0.3139, 0.1402], ["N", "2i", 0.3935, 0.3935, 0.2798], ["H", "2i", 0.0176, 0.238, 0.801], ["H", "2i", 0.0875, 0.0955, 0.589], ["H", "2i", 0.1762, 0.0991, 0.9536], ["H", "2i", 0.1688, 0.4094, 0.5323], ["H", "2i", 0.2043, 0.8756, 0.5368], ["H", "2i", 0.2257, 0.8381, 0.9655], ["H", "2i", 0.2612, 0.1265, 0.756], ["H", "2i", 0.3098, 0.4292, 0.9316], ["H", "2i", 0.3272, 0.8352, 0.3346], ["H", "2i", 0.3612, 0.0274, 0.5395], ["H", "2i", 0.3434, 0.6521, 0.6401], ["H", "2i", 0.3875, 0.1146, 0.0589], ["H", "2i", 0.3529, 0.2303, 0.5535], ["H", "2i", 0.4453, 0.6823, 0.0147], ["Co", "2i", 0.2172, 0.1979, 0.2123], ["C", "2i", 0.0218, 0.4533, 0.8343], ["C", "2i", 0.028, 0.9535, 0.7146], ["C", "2i", 0.0687, 0.6872, 0.2201], ["C", "2i", 0.0908, 0.4491, 0.1877], ["C", "2i", 0.1709, 0.0467, 0.6677], ["C", "2i", 0.1701, 0.7291, 0.9304], ["C", "2i", 0.2196, 0.5018, 0.9109], ["C", "2i", 0.2606, 0.7279, 0.2944], ["C", "2i", 0.2929, 0.4919, 0.2631], ["C", "2i", 0.2935, 0.6397, 0.9581], ["C", "2i", 0.295, 0.9706, 0.6054], ["C", "2i", 0.3216, 0.4347, 0.5913], ["C", "2i", 0.3781, 0.6312, 0.3181], ["C", "2i", 0.4184, 0.57, 0.6508], ["C", "2i", 0.4236, 0.3342, 0.605], ["C", "2i", 0.451, 0.9318, 0.7161], ["O", "2i", 0.0079, 0.0082, 0.1729], ["O", "2i", 0.0613, 0.1618, 0.3591], ["O", "2i", 0.2843, 0.1652, 0.0262], ["O", "2i", 0.4226, 0.1147, 0.3265], ["O", "2i", 0.4452, 0.9454, 0.8388]], "relaxed_in": "r²SCAN+rVV10", "starting_structure": "a measured one from the Crystallography Open Database"}, "ground_state": {"method": "r²SCAN+rVV10", "program": "dft", "energy_above_hull_meV_per_atom": 154}, "notes_on_the_results": {"notes": ["By their coarse meshes of k-points, the list's energies can be several meV off.", "The lowest orders that were compared lie within 1 meV per magnetic atom of each other, so in this method the crystal would order only below about 10 K, if at all, unless other pairs of spins couple more strongly.", "Its volume ends 6% smaller than in the measured structure from which it began. The calculation leaves out thermal and zero-point expansion.", "The magnetic order is undecided, since the lowest states are too close to rank with confidence. One of them has a net moment of 3.0 μB per formula unit, and the values are for another. Spins are opposed in all of the Co–Co pairs at 5.31 Å and in none at 7.39 Å. The spins form alternating (001) layers, 4.1 to 5.5 Å apart.", "This is the lowest state found from 17 collinear starts. The list's distances and energies, per Co, are from rougher runs with fewer k-points, on the structure relaxed from parallel spins. With the full k-points, and relaxed only where that promised a gain, this state lies 0.4 meV per Co below parallel spins. Relaxing this order promised next to no gain, so its structure is the one to which the parallel start relaxed. The list leaves out further states, from −0.4 up."]}}